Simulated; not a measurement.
{"step": "SiHOH* → OH* + SiH*", "face": "CsCl-type RuSi(110)", "about": "Part of a network of reactions for the thermal atomic layer deposition of RuSi on itself. The slab was cut from the crystal at rev-vdW-DF2's lattice (a = 2.931 Å), and is 6.3 Å thick, with its lowest 50% of atoms held and Ru and Si outermost. In rev-vdW-DF2 it had the lowest surface energy of 8 endings of 5 low-index faces that aren't polar, each in its smallest cell, at chemical potentials midway between those of the film's equilibria with its two neighbouring solids. In rev-vdW-DF2's tests of this slab with Cl, CO and an adatom, a finer k-mesh than the energies' moved an energy of adsorption by up to 0.03 eV (1.5%), a wider cell (where the site was the same) by 0.02 eV (1.1%), and more held layers by 0.04 eV (2.2%), where the percentages are of those energies' mean size. The film is taken to be this form of the crystal, though it may grow in another, or be amorphous.", "method": "Plane-wave PAW DFT in our DFT code. rev-vdW-DF2 made the structures and vibrations, from starts that learned potentials proposed, and r²SCAN+rVV10, optB88-vdW and RPBE are single points on those structures. optB88-vdW is close kin to rev-vdW-DF2, so their agreement shows little, and RPBE has no dispersion, so it binds large fragments too weakly. A star marks what is adsorbed. Each fragment is alone in its cell on a clean face, where a film that grows is crowded and rough. Energies are electronic, with no zero-point energy unless they say so. The slab is Ru32Si32, with its lowest 32 atoms held, in a cell of 0.97 nm² by 22.5 Å, with a dipole correction. Its k-mesh is 2×2 shifted for structures and 3×3 for energies, which are extrapolated from a Gaussian smearing of 0.2 eV. Each energy had a search for lower electronic states. rev-vdW-DF2's also tested for a magnet, and the other methods have spin only where it found one. Wavenumbers are with the slab held still, so by the reduced mass the stretch of a bond to one of its atoms is too low, by up to about half where that atom is much the lighter. Reactants and products are each at their lowest found, and apart, from runs that aren't among those timed here. Atoms count as bonded within 1.22 times the sum of their covalent radii plus 0.1 Å, and hollows of different stacking aren't told apart.", "search": "The learned potential PET-MAD began 18 scans and 40 guesses with the bonds half made, and refined the lowest, which it also tried at 24 other places. Another learned potential climbed from 32 copies of the lowest tops. DFT tried 3 of the lowest paths, and a lower one may exist. Moves between sites and conformers are taken to be faster than the step. One calculator jumped between all these structures, which is the likely cause of any warning on its trajectory's energy.", "known_errors": ["Against 15 barriers of small molecules on Ru, Rh, Ir and NiAl, derived from measurements (three are those of functionals that match molecular beams, one of them RPBE), the mean absolute error was 0.41 eV (46% of the mean size) in rev-vdW-DF2, 0.50 (55%) in r²SCAN+rVV10, 0.35 (39%) in optB88-vdW and 0.16 (18%) in RPBE. On average rev-vdW-DF2 put the 7 from the gas 0.56 eV (77%) too low, the 5 splittings on the surface 0.29 eV (31%) too low and the 3 recombinations 0.28 eV (22%) too high. In rev-vdW-DF2, 29 differences between them of over 0.2 eV (0.87 on average) were 58% off, and 86% had the right sign. So rev-vdW-DF2 missed our pass mark (0.2 eV and 25%, with differences under 50% off and 85% right in sign). RPBE met it. Trends between faces are barely tested. No measured case had a halogen, a precursor or a large ligand, or was on Mo or a silicide.", "A random 162 steps were searched again on PET-MAD alone, about three times as hard and from another seed. In rev-vdW-DF2 its top was over 0.1 eV lower (about 14% of a typical barrier) in 24, and that much higher in 11. Only 10 of the lower ones were converged saddles that lead to the products, and those were at most 0.5 eV lower.", "As a test of the program alone, VASP made r²SCAN+rVV10 single points on the same structures for 1099 steps of smaller fragments without spin. Its barriers differed from our DFT code's by a mean 0.004 eV (0.6% of their mean size), and by at most 0.03."], "outcome": "The top is a saddle that was converged on DFT's forces, with a negative curvature along its mode. DFT relaxations from its two sides gave the structures before and after it. Those could stop at 0.05 eV/Å, so either may be a shelf and no true minimum.", "top_above_the_reactants_eV": {"rev-vdW-DF2": 1.14, "r²SCAN+rVV10": 1.37, "optB88-vdW": 0.97, "RPBE": 1.22, "range": "0.40 eV, 34% of their mean size (0.40 eV without RPBE)"}, "reaction_energy_eV": {"rev-vdW-DF2": 0.84, "r²SCAN+rVV10": 0.98, "optB88-vdW": 0.65, "RPBE": 0.83, "range": "0.33 eV, 40% of their mean size (0.33 eV without RPBE)", "signs": "agree"}, "rates": {"about": "By transition-state theory, at kT/h over the highest in free energy of the top and the two sides, with no tunnelling, diffusion or count of equivalent paths. Where two fragments meet, a constant is per site, and is to be multiplied by both coverages. The adsorbate's atoms vibrate harmonically on a rigid slab, with imaginary modes and those under 50 cm⁻¹ raised to that, which understates the entropy of what is loosely bound.", "°C": [200, 300, 400], "forward": {"rev-vdW-DF2_zero_point_change_to_the_top_eV": -0.01, "rev-vdW-DF2_prefactor_over_the_top_at_300_°C_per_s": "1.8e+12", "log10_rate_constant_per_s": {"rev-vdW-DF2": [0.1, 2.2, 3.7], "r²SCAN+rVV10": [-2.3, 0.2, 2.0], "optB88-vdW": [1.9, 3.7, 5.0], "RPBE": [-0.7, 1.6, 3.2], "range": [4.2, 3.5, 3.0], "range_without_RPBE": [4.2, 3.5, 3.0]}}, "backward": {"rev-vdW-DF2_zero_point_change_to_the_top_eV": 0.01, "rev-vdW-DF2_prefactor_over_the_top_at_300_°C_per_s": "1.6e+12", "log10_rate_constant_per_s": {"rev-vdW-DF2": [8.8, 9.4, 9.8], "r²SCAN+rVV10": [7.9, 8.6, 9.1], "optB88-vdW": [8.6, 9.2, 9.6], "RPBE": [7.9, 8.7, 9.2], "range": [0.9, 0.8, 0.7], "range_without_RPBE": [0.9, 0.8, 0.7]}}}, "in_rev-vdW-DF2": {"apart": {"SiHOH*": "Si to 2 Ru and 1 Si; H to 1 Ru", "OH*": "O to 1 Si", "SiH*": "Si to 2 Ru and 1 Si"}, "along_the_path": {"before": {"eV_against_the_top_on_the_structures_mesh": -1.14, "parting_O1–Si3_Å": 1.67, "bonded": "Si to 2 Ru and 1 Si"}, "top": {"eV_against_the_top_on_the_structures_mesh": 0.0, "parting_O1–Si3_Å": 2.25, "bonded": "O to 1 Si; Si to 2 Ru and 1 Si"}, "after": {"eV_against_the_top_on_the_structures_mesh": -0.4, "parting_O1–Si3_Å": 3.54, "bonded": "O to 1 Si; Si to 2 Ru and 2 Si"}}, "at_the_top": {"bonds_to_the_slab_Å": {"O1–Si(s)": [1.8], "Si3–Ru(s)": [2.29, 2.47], "Si3–Si(s)": [2.64]}, "own_bonds_Å": {"O1–H2": 0.98, "O1–Si3": 2.25, "Si3–H4": 1.5}, "bader_charge_e": -0.15, "bader_charges_e": {"O1": -1.36, "H2": 0.56, "Si3": 1.27, "H4": -0.61}, "work_function_eV": {"clean": 5.14, "with_it": 4.66}, "d_band_centre_of_the_bonded_atoms_when_clean_eV": -1.33, "largest_move_of_a_slab_atom_Å": 0.7, "wavenumbers_cm-1": "188i 118 153 199 357 412 434 497 688 900 2097 3579", "structure_Å": "O1 0.00 0.00 2.29; H2 -0.76 0.36 2.79; Si3 0.23 -2.17 1.74; H4 0.27 -2.41 3.22; Si(s) 0.21 0.64 0.62; Si(s) -1.48 -1.43 -0.12; Ru(s) -0.48 -3.74 -0.02; Ru(s) 1.33 -1.49 -0.15"}}, "run_times": ["a search for a fragment's poses with the learned potential PET-MAD (68 atoms): 164 s on 16 vCPUs (AMD EPYC).", "a search for a step's saddles with the learned potential PET-MAD (68 atoms): 938 s on 16 vCPUs (AMD EPYC).", "rev-vdW-DF2 search for a saddle and its ends in our DFT code, with the learned potential PET-MAD choosing the steps, 2 runs (68 atoms): 91 to 2,295 s each on 16 vCPUs (AMD EPYC).", "rev-vdW-DF2 relaxation of a slab in our DFT code (64 atoms): 22 s on 16 vCPUs (AMD EPYC).", "rev-vdW-DF2 single point on a slab in our DFT code, with a search for lower electronic states, 3 runs (64 to 68 atoms): 13 to 188 s each on 16 vCPUs (AMD EPYC).", "r²SCAN+rVV10 single point on a slab in our DFT code, with a search for lower electronic states, 2 runs (64 to 68 atoms): 57 to 104 s each on 16 vCPUs (AMD EPYC).", "optB88-vdW single point on a slab in our DFT code, with a search for lower electronic states, 2 runs (64 to 68 atoms): 25 to 40 s each on 16 vCPUs (AMD EPYC).", "RPBE single point on a slab in our DFT code, with a search for lower electronic states, 2 runs (64 to 68 atoms): 15 to 30 s each on 16 vCPUs (AMD EPYC).", "searches for saddles and their ends with a learned potential, and not DFT (68 atoms): 18 s on one shared H100.", "rev-vdW-DF2 force constants of an adsorbate by finite differences in our DFT code (68 atoms): 305 s on 16 vCPUs (AMD EPYC)."]}